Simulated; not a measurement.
{"formula": "SrCa2Ge4", "space_group": "Immm", "property": "electric field gradients and quadrupole couplings", "method": {"name": "r²SCAN", "program": "dft", "known_error": "In our tests on 74 crystals, 83 quadrupole couplings of various elements lay typically 10% from the measured ones, and within 25% four times in five, though small ones can be far off."}, "notes": ["The gradients are for atoms at rest. Vzz is the tensor's principal value of largest size. A coupling is the size of eQVzz/h, for the isotope's tabulated quadrupole moment Q (Stone, IAEA, INDC(NDS)-0833, 2021). A site's number counts its element's sites in the structure's order."], "caution": "Some of these results are doubtful; see the notes after them.", "values": {"sites": {"Sr": {"Vzz_1e21_V_per_m2": -2.91, "asymmetry": 0.09, "isotope": "87Sr", "quadrupole_coupling_size_MHz": 21.5, "highest_NQR_line_MHz": 3.58}, "Ca": {"Vzz_1e21_V_per_m2": 0.46, "asymmetry": 0.73, "Vzz_axis": "along c (towards a neighbouring Ge)", "isotope": "43Ca", "quadrupole_coupling_size_MHz": 0.453, "highest_NQR_line_MHz": 0.092}, "Ge1": {"Vzz_1e21_V_per_m2": -12.8, "asymmetry": 0.32, "isotope": "73Ge", "quadrupole_coupling_size_MHz": 60.5, "highest_NQR_line_MHz": 9.99}, "Ge2": {"Vzz_1e21_V_per_m2": -10.8, "asymmetry": 0.06, "isotope": "73Ge", "quadrupole_coupling_size_MHz": 51.3, "highest_NQR_line_MHz": 8.54}}}, "structure": {"cell": {"a": 4.063, "b": 4.619, "c": 18.599}, "sites": [["Sr", "2a", 0, 0, 0], ["Ca", "4j", 0.5, 0, 0.1827], ["Ge", "4i", 0, 0, 0.4283], ["Ge", "4j", 0.5, 0, 0.3464]], "relaxed_in": "r²SCAN", "starting_structure": "a calculated one from the Alexandria database"}, "ground_state": {"method": "r²SCAN", "program": "dft", "energy_above_hull_meV_per_atom": 33, "magnetic_order": "none"}, "notes_on_the_results": {"notes": ["At Sr, Ge1 and Ge2, a coarser mesh of k-points may change the gradient by up to a quarter, or by 0.04 × 10²¹ V/m² where it is small."]}, "run_times": {"this_property": ["r²SCAN single point with electric field gradients, 2 runs (7 atoms): 11 s (1,296 k-points) and 19 s (2,688 k-points) on 16 vCPUs (AMD EPYC)."]}}